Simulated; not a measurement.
{"formula": "NaSi3BO8", "space_group": "P-1", "property": "the elastic constants, and the bulk, shear and Young's moduli", "method": {"name": "small strains, starting from the crystal as relaxed in PBEsol", "program": "our DFT code", "run_in": "PBEsol", "as_run": ["Our DFT code strained the relaxed crystal, in PBEsol."], "by_quantity": ["bulk modulus: PBEsol, Hill's mean"], "in_general": "The cell is strained slightly along each independent direction, its atoms are relaxed, and the elastic constants are read from the stresses, in the ground state's own method and magnetic order. The moduli are Hill's means for a dense polycrystal at 0 K. They say how a perfect crystal gives at first, and nothing of when it yields or breaks. Our DFT code, VASP or ABINIT gives the forces and stresses, and our own scripts fit the constants to them. Outside our DFT code they also relax the atoms, and they correct VASP's stress for its cutoff."}, "notes": ["Our DFT code strained the relaxed crystal, in PBEsol."], "structure": {"cell": {"a": 6.839, "b": 7.218, "c": 7.473, "alpha": 115.06, "beta": 100.79, "gamma": 107.04}, "sites": [["Na", "2i", 0.1321, 0.2646, 0.2493], ["Si", "2i", 0.2092, 0.8159, 0.1972], ["Si", "2i", 0.3199, 0.8047, 0.6018], ["Si", "2i", 0.3548, 0.5497, 0.8218], ["B", "2i", 0.222, 0.1739, 0.852], ["O", "2i", 0.0042, 0.1427, 0.8719], ["O", "2i", 0.2033, 0.707, 0.3494], ["O", "2i", 0.2115, 0.9442, 0.7479], ["O", "2i", 0.2336, 0.6514, 0.9828], ["O", "2i", 0.273, 0.2828, 0.732], ["O", "2i", 0.2748, 0.5731, 0.612], ["O", "2i", 0.3817, 0.3073, 0.0722], ["O", "2i", 0.4169, 0.0619, 0.3265]], "relaxed_in": "PBEsol", "starting_structure": "a measured one from the Crystallography Open Database"}, "values": {"bulk_modulus_in_GPa": 69, "shear_modulus_in_GPa": 46, "Young's_modulus_in_GPa": 112}, "notes_on_the_results": {"notes": ["Elastic constants in GPa (atoms relaxed under strains of about 1%, x along a and y in the plane of a and b): C₁₁ = 209, C₁₂ = 10.7, C₁₃ = 47.1, C₂₂ = 158, C₂₃ = 39.9, C₃₃ = 107, C₄₄ = 54.9, C₅₅ = 36.2, C₆₆ = 34.9, C₁₄ = 0.0, C₁₅ = 13.5, C₁₆ = 6.1, C₂₄ = −30.6, C₂₅ = 5.2, C₂₆ = −12.0, C₃₄ = −20.2, C₃₅ = 5.5, C₃₆ = 6.1, C₄₅ = −0.3, C₄₆ = 6.2, C₅₆ = −3.8.", "A polycrystal, by Hill's mean: bulk modulus 68.8 GPa, shear modulus 45.7 GPa, Young's modulus 112 GPa, Poisson's ratio 0.23."]}, "run_times": {"this_calculation": ["Our DFT code, PBEsol relaxation in a fixed cell for the elastic constants, 13 runs (26 atoms, 64 k-points): from 6 s (2 steps) to 49 s (6 steps) on 16 vCPUs, summing to 4.6 min."]}}